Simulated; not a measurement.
{"formula": "RbGa3", "space_group": "I-4m2", "property": "Pockels effect", "method": {"name": "r²SCAN perturbation theory for χ⁽²⁾, the Raman tensors, the Born charges and the vibrations at Γ, in a clamped cell at 0 K and at low optical frequency", "program": "The DFT code, with our own scripts for combining those by Veithen, Gonze and Ghosez's formula", "known_error": "The error of these figures isn't known, since our tests against measurement counted no such run."}, "caution": "Some of these results are doubtful; see the notes after them.", "values": {"largest_r_pm_per_V": null, "largest_n3r_pm_per_V": null, "largest_n3r_over_the_permittivity_along_the_field_pm_per_V": null}, "structure": {"cell": {"a": 6.296, "c": 14.94}, "sites": [["Rb", "2a", 0, 0, 0], ["Rb", "4f", 0, 0.5, 0.1278], ["Ga", "2b", 0, 0, 0.5], ["Ga", "8i", 0.2071, 0, 0.2236], ["Ga", "8i", 0.3068, 0, 0.3911]], "relaxed_in": "r²SCAN", "starting_structure": "a calculated one from the Materials Project"}, "ground_state": {"method": "r²SCAN", "program": "dft", "energy_above_hull_meV_per_atom": 0, "magnetic_order": "none"}, "notes_on_the_results": {"notes": ["This run failed a check, so its figures are only in these notes, as calculated, and aren't given as values. In r²SCAN the least direct gap is only 0.60 eV, under our limit of 0.7 eV, below which a response of third order depends strongly on the gap, and may not be converged.", "The electrons' response keeps r²SCAN's own gap, which is about 0.7 eV on its k-mesh, though a mesh can miss the band edges. The cell is clamped, as above its acoustic resonances, so the part that a piezoelectric strain adds is left out.", "r in pm/V, with its electrons' and its ions' parts in brackets, and x, y and z along a, b and c: r₅₁ = −3.36 (−2.91, −0.45), r₁₃ = −3.14 (−2.08, −1.06), and symmetry gives the rest.", "The largest coefficient for any polarisation of the light and direction of the field is 3.80 pm/V, for light polarised at θ = 53° from z and φ = 0° from x, and a field at θ = 58° from z and φ = 0° from x. The clamped permittivity along that field is 29.3.", "Of that coefficient, taken as positive, the electrons give +3.07 pm/V and the ions +0.73. The ions' largest parts come from the vibrations at 155 cm⁻¹ (+0.24 pm/V, with its kinetic energy 98% on Ga), 67 cm⁻¹ (+0.16 pm/V, with 82% on Rb and 18% on Ga) and 180 cm⁻¹ (+0.13 pm/V, with 100% on Ga).", "The electrons' refractive index n at low frequency is 5.334 for light polarised across c and 4.512 along it. A field E changes the refractive index n by −n³rE/2.", "The product n³r reaches 499 pm/V, for light polarised at θ = 67° from z and φ = 0° from x, and a field at θ = 42° from z and φ = 0° from x. There n is 5.179 and r is 3.59 pm/V, of which the electrons give +2.71 pm/V and the ions +0.88. The ions' largest parts come from the vibrations at 155 cm⁻¹ (+0.44 pm/V, with its kinetic energy 98% on Ga) and 67 cm⁻¹ (+0.29 pm/V, with 82% on Rb and 18% on Ga).", "The ratio of n³r to the clamped permittivity along the field reaches 21.0 pm/V, for light polarised along a and a field along c. There n is 5.334, the clamped permittivity is 22.7, and r is 3.14 pm/V, of which the electrons give +2.08 pm/V and the ions +1.06. The ions' largest parts come from the vibrations at 155 cm⁻¹ (+0.71 pm/V, with its kinetic energy 98% on Ga) and 67 cm⁻¹ (+0.46 pm/V, with 82% on Rb and 18% on Ga).", "The remaining notes are on the crystal's structure and ground state.", "In r²SCAN, a gap as narrow as this crystal's is often half the real one, or less."]}, "run_times": {"this_property": ["r²SCAN DFPT Raman tensors and χ⁽²⁾ with their ground state (12 atoms, 4×4×4 k-mesh, 7×7×7 k-mesh for the density and further k-points of its own for the field's response): 59 min on 16 vCPUs (Intel Xeon).", "r²SCAN DFPT Γ-point phonons, permittivity and Born charges with their ground state (12 atoms, 147 k-points, 10×10×10 k-mesh for the density and further k-points of its own for the field's response): 1.7 min on 16 vCPUs (AMD EPYC).", "Together these used 16 vCPU-hours."]}}